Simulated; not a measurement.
{"formula": "KAuO", "space_group": "I4/mmm", "property": "effective masses", "method": {"name": "r²SCAN without spin–orbit coupling or phonons, as the bare bands' conductivity masses, averaged over each edge's carriers at 300 K", "program": "The DFT code and BoltzTraP2 26.3.1", "known_error": "We have no test on bands as narrow as its holes', whose masses depend strongly on the functional, and whose real carriers often hop as small polarons, while in our tests the electrons' masses of 12 semiconductors were 8% off HSE06's."}, "notes": ["A carrier's mass is the harmonic mean over directions.", "The distance to the next band is the least at one k-point, among the states within 0.1 eV of the edge.", "Spin–orbit coupling on its heavy atoms can change the masses markedly.", "Coordinates of k are in the reciprocal axes of the conventional cell.", "The remaining notes are on the crystal's structure and ground state.", "In our tests on compounds of Rh, Ir, Pd, Pt or Au with oxygen or a halogen, the gap in r²SCAN was typically 30 to 50% narrower than HSE06's, which may itself be too wide."], "structure": {"cell": {"a": 9.723, "c": 5.499}, "sites": [["K", "8i", 0.3121, 0, 0], ["Au", "8h", 0.3468, 0.3468, 0], ["O", "8j", 0.2047, 0.5, 0]], "relaxed_in": "r²SCAN", "starting_structure": "a calculated one, made by putting other elements into a structure from the Materials Project or the Crystallography Open Database and relaxing it with the learned potential PET-OMat"}, "values": {"electron_mass_mₑ": 0.58, "electron_masses_by_direction_mₑ": {"in the ab plane": 0.45, "along c": 1.3}, "electron_density_of_states_mass_mₑ": 1.0, "effective_density_of_conduction_states_at_300_K_per_cm3": 2.7e+19, "conduction_bottom_at": "near k = (0, 0, 0.44)", "distance_to_the_next_conduction_band_eV": 0.9, "hole_mass_mₑ": 5.2, "hole_masses_by_direction_mₑ": {"in the ab plane": 8.6, "along c": 2.9}, "hole_density_of_states_mass_mₑ": 4.9, "effective_density_of_valence_states_at_300_K_per_cm3": 2.8e+20, "valence_top_at": "zone-boundary point k = (1, 0, 0)", "distance_to_the_next_valence_band_eV": 0.5}, "ground_state": {"method": "r²SCAN", "program": "dft", "energy_above_hull_meV_per_atom": 0, "magnetic_order": "none"}, "run_times": {"this_property": ["r²SCAN single point with band energies, 2 runs (12 atoms, 45 k-points): 8 s (bands at 1 k-point) and 11 s (bands at 29 k-points) on 4 vCPUs (AMD EPYC).", "r²SCAN single point with band energies, 5 runs (12 atoms, 45 k-points): from 10 s (bands at 114 k-points) to 17 s (bands at 173 k-points) on 16 vCPUs (AMD EPYC), summing to 70 s.", "BoltzTraP2, band interpolation and Boltzmann transport (12 atoms, 2 bands, 416 irreducible k-points): 8 s on 4 vCPUs (AMD EPYC).", "Together these used 20 vCPU-minutes."]}}